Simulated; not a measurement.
{"step": "SiI3OC(CH3)(CHC(CH3)(O))* → acac* + SiI3*", "abbreviations": {"acac": "acetylacetonate, C5H7O2"}, "face": "NiSi(111)", "about": "Part of a network of reactions for the thermal atomic layer deposition of NiSi on itself. The slab was cut from the crystal at rev-vdW-DF2's lattice (a = 5.156, b = 3.364, c = 5.600 Å), and is 8.2 Å thick, with its lowest 57% of atoms held and Ni and Si outermost. In rev-vdW-DF2 it had the lowest surface energy, by only 1 to 3%, of 39 endings of 9 low-index faces that aren't polar, each in its smallest cell, at chemical potentials midway between those of the film's equilibria with its two neighbouring solids. In rev-vdW-DF2's tests of this slab with Cl, CO and an adatom, a finer k-mesh than the energies' moved an energy of adsorption by up to 0.01 eV (0.8%), a wider cell (where the site was the same) by 0.009 eV (0.7%), and more held layers by 0.03 eV (2.3%), where the percentages are of those energies' mean size.", "method": "Plane-wave PAW DFT in our DFT code. rev-vdW-DF2 made the structures and vibrations, from starts that learned potentials proposed, and r²SCAN+rVV10, optB88-vdW and RPBE are single points on those structures. optB88-vdW is close kin to rev-vdW-DF2, so their agreement shows little, and RPBE has no dispersion, so it binds large fragments too weakly. A star marks what is adsorbed. Each fragment is alone in its cell on a clean face, where a film that grows is crowded and rough. Energies are electronic, with no zero-point energy unless they say so. The slab is Ni56Si64, with its lowest 68 atoms held, in a cell of 1.54 nm² by 27.5 Å, with a dipole correction. Its k-mesh is 2×2 shifted for structures and 3×3 shifted for energies, which are extrapolated from a Gaussian smearing of 0.2 eV. Each energy had a search for lower electronic states. rev-vdW-DF2's also tested for a magnet, and the other methods have spin only where it found one. Wavenumbers are with the slab held still, so by the reduced mass the stretch of a bond to one of its atoms is too low, by up to about half where that atom is much the lighter. Reactants and products are each at their lowest found, and apart, from runs that aren't among those timed here. For a metal complex that any cycle doses, a whole silane, H2, O2, O3 and N2O, that is only among the forms in which it lands from the gas. Free molecules and solids were relaxed in rev-vdW-DF2 too, in cells and meshes of their own, and each method has one cutoff for them and the slab. Atoms count as bonded within 1.22 times the sum of their covalent radii plus 0.1 Å, and hollows of different stacking aren't told apart.", "search": "The learned potential PET-MAD began 36 scans and 80 guesses with the bonds half made, and refined the lowest. Another learned potential climbed from 32 copies of the lowest tops. DFT tried 3 of the lowest paths, and a lower one may exist. Moves between sites and conformers are taken to be faster than the step. One calculator jumped between all these structures, which is the likely cause of any warning on its trajectory's energy.", "known_errors": ["Against 15 barriers of small molecules on Ru, Rh, Ir and NiAl, derived from measurements (three are those of functionals that match molecular beams, one of them RPBE), the mean absolute error was 0.41 eV (46% of the mean size) in rev-vdW-DF2, 0.50 (55%) in r²SCAN+rVV10, 0.35 (39%) in optB88-vdW and 0.16 (18%) in RPBE. On average rev-vdW-DF2 put the 7 from the gas 0.56 eV (77%) too low, the 5 splittings on the surface 0.29 eV (31%) too low and the 3 recombinations 0.28 eV (22%) too high. In rev-vdW-DF2, 29 differences between them of over 0.2 eV (0.87 on average) were 58% off, and 86% had the right sign. So rev-vdW-DF2 missed our pass mark (0.2 eV and 25%, with differences under 50% off and 85% right in sign). RPBE met it. Trends between faces are barely tested. No measured case had a halogen, a precursor or a large ligand, or was on Mo or a silicide.", "A random 162 steps were searched again on PET-MAD alone, about three times as hard and from another seed. In rev-vdW-DF2 its top was over 0.1 eV lower (about 14% of a typical barrier) in 24, and that much higher in 11. Only 10 of the lower ones were converged saddles that lead to the products, and those were at most 0.5 eV lower.", "As a test of the program alone, VASP made r²SCAN+rVV10 single points on the same structures for 1099 steps of smaller fragments without spin. Its barriers differed from our DFT code's by a mean 0.004 eV (0.6% of their mean size), and by at most 0.03."], "outcome": "On the lowest proposed path DFT couldn't converge this step's saddle, so the barrier is only an estimate, which may be too high or too low. The top is no stationary point: DFT relaxed it with its reacting coordinates held where PET-MAD's path was highest, and with springs on any other bond within the adsorbate that was about to part. ", "reaction_energy_eV": {"rev-vdW-DF2": -1.19, "r²SCAN+rVV10": -1.22, "optB88-vdW": -1.09, "RPBE": -1.13, "range": "0.13 eV, 11% of their mean size (0.13 eV without RPBE)", "signs": "agree"}, "in_rev-vdW-DF2": {"apart": {"SiI3OC(CH3)(CHC(CH3)(O))*": "O to 1 Si; C to 1 Si; I to 1 Si", "acac*": "O to 1 Si (×2); C to 1 Si", "SiI3*": "Si to 1 Ni; I to 1 Si"}, "at_the_top": {"bonds_to_the_slab_Å": {"O6–Si(s)": [1.73], "C7–Si(s)": [2.22], "C9–Si(s)": [1.97], "O14–Si(s)": [1.82], "I16–Ni(s)": [2.72], "I16–Si(s)": [2.78]}, "own_bonds_Å": {"C1–C5": 1.49, "C5–O6": 1.34, "C5–C7": 1.4, "C7–C9": 1.52, "C9–C10": 1.53, "C9–O14": 1.48, "O14–Si15": 2.11, "Si15–I16": 3.01, "Si15–I17": 2.57, "Si15–I18": 2.6}, "bader_charge_e": -2.3, "bader_charges_e": {"C1": 0.02, "C5": 0.6, "O6": -1.35, "C7": -0.27, "C9": -0.14, "C10": 0.01, "O14": -1.32, "Si15": 0.98, "I16": -0.25, "I17": -0.42, "I18": -0.43}, "work_function_eV": {"clean": 4.92, "with_it": 4.97}, "d_band_centre_of_the_bonded_atoms_when_clean_eV": -2.01, "largest_move_of_a_slab_atom_Å": 0.53, "wavenumbers_cm-1": "17i 13 20 26 33 48 55 64 97 101 111 125 132 146 192 205 256 274 275 293 297 325 368 402 435 500 556 595 622 744 852 891 932 988 994 1021 1066 1112 1182 1313 1343 1351 1398 1403 1412 1427 1468 2923 2930 2977 3008 3012 3037 3043"}}, "notes": ["SiI3OC(CH3)(CHC(CH3)(O))* is taken as it lands from the gas, with no full bond from its Si to the slab. A form with one may be much lower, and may be the one in which it lands on another face.", "Whatever has over nine atoms other than H is in a wider cell than the rest. Each energy is taken against its own cell's clean slab."], "run_times": ["a search for a fragment's poses with the learned potential PET-MAD (138 atoms): 1,477 s on 16 vCPUs (AMD EPYC).", "a search for a step's saddles with the learned potential PET-MAD (138 atoms): 6,053 s on 16 vCPUs (Intel Xeon).", "rev-vdW-DF2 search for a saddle and its ends in our DFT code, with the learned potential PET-MAD choosing the steps, 2 runs (138 atoms): 672 to 6,959 s each on 16 vCPUs (AMD EPYC, Intel Xeon).", "rev-vdW-DF2 relaxation of a slab in our DFT code (120 atoms): 55 s on 16 vCPUs (AMD EPYC).", "rev-vdW-DF2 single point on a slab in our DFT code, with a search for lower electronic states, 3 runs (120 to 138 atoms): 36 to 748 s each on 16 vCPUs (AMD EPYC).", "r²SCAN+rVV10 single point on a slab in our DFT code, with a search for lower electronic states, 2 runs (120 to 138 atoms): 214 to 955 s each on 16 vCPUs (AMD EPYC, Intel Xeon).", "optB88-vdW single point on a slab in our DFT code, with a search for lower electronic states, 2 runs (120 to 138 atoms): 69 to 177 s each on 16 vCPUs (AMD EPYC, Intel Xeon).", "RPBE single point on a slab in our DFT code, with a search for lower electronic states, 2 runs (120 to 138 atoms): 54 to 256 s each on 16 vCPUs (AMD EPYC, Intel Xeon).", "searches for saddles and their ends with a learned potential, and not DFT (138 atoms): 48 s on one shared H100.", "rev-vdW-DF2 force constants of an adsorbate by finite differences in our DFT code, 3 runs (138 atoms): 1,172 to 4,421 s each on 16 vCPUs (AMD EPYC, Intel Xeon)."]}